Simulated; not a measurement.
{"formula": "Sr2Sn", "space_group": "Pnma", "property": "point defect", "of": {"defect": "N on Sn's site"}, "method": {"name": "DD-RSH-CAM supercell at one k-point, with the atoms held where r²SCAN left them after a search in PBEsol, and corrected for its size", "program": "VASP 6.6.1, with our DFT code for the band gap and the permittivities, and pydefect 0.10.1 for the correction", "known_error": "Seventeen donors' levels were 0.19 eV from measured ones on average, but the six deeper than 0.1 eV were 0.4 off and the worst 1.7."}, "notes": ["Those differ slightly, which adds to the error of any difference between the runs, and can by itself fail a check.", "Charges from +1 to −3 were calculated, in a supercell of 48 atoms whose images lie 13.2 Å apart. There, at one mean-value k-point, away from Γ, VASP relaxed 22 defect structures with PBEsol, and then, with r²SCAN, the best at each charge that the defect held. A relaxation stops, often at its first step in the second functional, once it is predicted to gain under 4 meV more in the first or 8 meV in the second, and that gain is counted. One that runs out of steps may have up to 50 meV left. The size correction (after Kumagai and Oba) uses a static permittivity of 21 to 25 by axis, from our DFT code's perturbation theory with r²SCAN. That functional gives this crystal a direct gap of only 0.52 eV, so the permittivity is a rough one, from a coarse k-mesh that avoids the points of high symmetry.", "VASP then ran DD-RSH-CAM on four of the defect's structures and on the perfect cell, with the atoms held. Those are the states that were stable in r²SCAN or might become so, and the hybrid hasn't tested any other charge. The valence-band top is the perfect cell's highest level, moved by r²SCAN's step from its k-point to the true top, and the gap of 0.6 eV is DD-RSH-CAM's by our DFT code. These values leave out spin–orbit coupling, which narrows the ground state's gap by 0.02 eV. DD-RSH-CAM's share of exact exchange falls from 100% at short range to 8% at long range, which is the inverse of the crystal's electronic permittivity, and is half way between at 0.4 Å."], "caution": "The crystal's structure or ground state is in some doubt; see the notes after the results.", "structure": {"cell": {"a": 8.462, "b": 5.377, "c": 10.102}, "sites": [["Sr", "4c", 0.0205, 0.25, 0.1793], ["Sr", "4c", 0.1544, 0.25, 0.5745], ["Sn", "4c", 0.2518, 0.25, 0.8941]], "relaxed_in": "r²SCAN", "starting_structure": "a measured one from the Crystallography Open Database"}, "values": {"host_band_gap_eV": 0.55, "stable_charges": [1, 0], "transition_levels": [{"charges": "+1/0", "above_valence_band_eV": 0.34, "below_conduction_band_eV": 0.21}]}, "ground_state": {"method": "r²SCAN", "program": "our DFT code", "energy_above_hull_meV_per_atom": 0, "magnetic_order": "none"}, "notes_on_the_results": {"notes": ["As the Fermi level rises through the gap, the defect's charge goes from +1 to 0. (+1/0) lies 0.34 eV above the valence-band top and 0.21 eV below the conduction-band bottom. No negative state was found to be stable in the gap (though the crossing (0/−1) lies only 0.17 eV inside the conduction band).", "Counting from the valence-band top, the study from r²SCAN's energies, in HSE06's gap of 0.6 eV, has (+1/0) at 0.34 eV. That puts (+1/0) 0.26 eV below HSE06's conduction-band bottom.", "At a charge of +1, it has 5 Sr at 2.49 to 2.57 Å, where Sn had 9 Sr at 3.33 to 3.96 Å (of which 5 Sr are now 5.28 to 5.44 Å away), and lies 2.2 Å off the site. At a charge of 0, with one unpaired electron and 36% of the atoms' spin on one N, it has 5 Sr at 2.45 to 2.55 Å, where Sn had 9 Sr at 3.33 to 3.96 Å (of which 5 Sr are now 5.29 to 5.53 Å away), and lies 2.3 Å off the site.", "At a charge of +1 and 0 it has moved so far that it is really an interstitial beside a vacancy. Only the nearest neighbours are listed, so longer bonds may be left out.", "The remaining notes are on the crystal's structure and ground state.", "Learned potentials relaxed some other structures of this formula and put them higher, and DFT didn't calculate them, so one may still be lower.", "At its size, the gap in r²SCAN is typically 20 to 40% too narrow, by our tests, and can be under half the real one."]}, "run_times": {"this_property": ["Our DFT code, r²SCAN DFPT permittivity and Born charges with their ground state (12 atoms, 90 k-points, further k-points of its own for the field's response): 91 s on 16 vCPUs (AMD EPYC).", "Our DFT code, RPA@r²SCAN dielectric matrix at one q-point with its ground state (12 atoms, 2 k-points, 1,917 empty bands, 150 eV screening cutoff): 81 s on 16 vCPUs (AMD EPYC).", "Our DFT code, DD-RSH-CAM single point (12 atoms, 32 k-points): 80 s on 32 vCPUs (AMD EPYC).", "Our DFT code, DD-RSH-CAM's screened stand-in single point with band energies (12 atoms, 32 k-points, bands at 2 k-points): 1.7 min on 32 vCPUs (AMD EPYC).", "Our DFT code, r²SCAN single point, 2 runs (12 atoms): 14 s (24 k-points) and 25 s (90 k-points) on 4 vCPUs (Intel Xeon).", "Our DFT code, HSE06 single point with band energies (12 atoms, 32 k-points, bands at 2 k-points): 91 s on 32 vCPUs (AMD EPYC).", "Our DFT code, r²SCAN single point with band energies (12 atoms, 54 k-points, bands at 4 k-points): 20 s on 4 vCPUs (Intel Xeon).", "Our DFT code, r²SCAN DFPT permittivity and Born charges with their ground state (12 atoms, 24 k-points): 2.7 min on 16 vCPUs (AMD EPYC).", "Our DFT code, r²SCAN DFPT Γ-point phonons with their ground state (12 atoms, 24 k-points): 6.1 min on 16 vCPUs (AMD EPYC).", "pydefect, finite-size charge corrections, 26 runs: 2 to 3 s each on 4 vCPUs (AMD EPYC), summing to 63 s.", "Its runs, timed or not, include those on the perfect crystal, and the semilocal search for the defect's structures."]}}